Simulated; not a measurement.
{"formula": "Li2MnTiSe4", "space_group": "P2/m", "property": "plasma frequency and Fermi velocity", "method": {"name": "r²SCAN", "program": "The DFT code and BoltzTraP2 26.3.1", "known_error": "In our tests on 28 metals, its plasma frequencies missed the measured ones by 13% in the median and were mostly too high, most of all in the magnets Fe and FeSn, at 1.7 and 2.6 times the measured."}, "notes": ["BoltzTraP2 interpolated the bands from 994 irreducible k-points. The sums over the Fermi surface are at 300 K, without spin–orbit coupling. The plasma frequency is Drude's, unscreened. All electrons are taken to have one mean free path λ, which isn't calculated. Correlations that make electrons heavier are left out.", "These are the figures of the magnetic order that is given, and can change much with that order.", "The remaining notes are on the crystal's structure and ground state.", "Without a U, r²SCAN can turn an insulating sulfide or selenide with moments into a metal, as r²SCAN did GaV₄S₈ in our tests, though most such metals had no gap in HSE06 either.", "r²SCAN can give a metal moments that are too large, or that the real one lacks, and can choose the wrong order."], "caution": "Some of these results are doubtful; see the notes after them.", "structure": {"cell": {"a": 6.583, "b": 3.711, "c": 6.687, "beta": 109.21}, "sites": [["Li", "1a", 0, 0, 0], ["Li", "1e", 0.5, 0.5, 0], ["Mn", "1f", 0, 0.5, 0.5], ["Ti", "1g", 0.5, 0, 0.5], ["Se", "2m", 0.2503, 0, 0.7304], ["Se", "2n", 0.2656, 0.5, 0.2633]], "relaxed_in": "r²SCAN", "starting_structure": "a calculated one from the Alexandria database"}, "values": {"plasma_frequency_eV": 1.33, "rms_fermi_velocity_1e5_m_per_s": 2.97, "resistivity_times_mean_free_path_1e-16_ohm_m2": 84.9, "lowest_plasma_frequency_eV": 0.89, "highest_plasma_frequency_eV": 1.58, "resistivity_times_mean_free_path_along_best_axis_1e-16_ohm_m2": 60.9, "resistivity_times_mean_free_path_along_worst_axis_1e-16_ohm_m2": 178, "spin_polarisation_of_current_percent": 100}, "ground_state": {"method": "r²SCAN", "program": "dft", "energy_above_hull_meV_per_atom": 17, "magnetic_order": "ferromagnetic"}, "notes_on_the_results": {"notes": ["The plasma frequency is 1.58 eV along b, 1.43 along a and 0.89 normal to the ab plane, with a root mean square of 1.33.", "The resistivity times λ is 60.9 × 10⁻¹⁶ Ω m² along b, 75.1 at 2° from a and 178 at 2° from the normal to the ab plane, with a harmonic mean of 84.9.", "The mean plasma frequency is 1.33 eV for the majority spin and 0.00 eV for the minority spin, which add in squares. In these sums the two spins have 0.15 and 0.00 states per eV and atom. With one relaxation time, the current's spin polarisation is 100%, in favour of the majority spin.", "In this method it has few carriers, whose number rests on a slight overlap of the bands, so these figures are only rough."]}, "run_times": {"this_property": ["r²SCAN single point with band energies, 6 runs (8 atoms, 640 k-points, spin-polarised): from 25 s (bands at 370 k-points) to 79 s (bands at 497 k-points) on 16 vCPUs (Intel Xeon), summing to 4.6 min.", "BoltzTraP2, band interpolation and Boltzmann transport, 3 runs (8 atoms, 6 bands): from 2 s (144 irreducible k-points) to 5 s (994 irreducible k-points) on 4 vCPUs (AMD EPYC), summing to 10 s.", "Together these used 74 vCPU-minutes."]}}